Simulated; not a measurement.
{"formula": "MgZn3S4", "space_group": "P-43m", "property": "vacancy", "of": {"defect": "Zn vacancy", "charge": 0}, "method": {"name": "r²SCAN supercell, relaxed in a fixed cell", "program": "dft", "known_error": "In 25 pure metals the vacancy's energy was 0.3 eV from the measured one on average and up to 1.1 eV off, and five vacancies other than O's in compounds with a gap were 0.2 to 1.1 eV too low; no alloy or metallic compound was checked, and of magnetic compounds only two oxides, whose O vacancies were 0.3 and 0.9 eV too high."}, "notes": ["It is in a supercell of 64 atoms that repeats every 10.9 Å.", "In the compound the chemical potential of Zn is at most its element's, and wherever it is lower, the vacancy costs less by as much.", "Only the neutral defect was calculated, though in a crystal with a gap a charged one may cost less.", "The remaining notes are on the crystal's structure and ground state.", "The gap in r²SCAN is typically 20 to 30% too narrow, by our tests."], "caution": "Some of these results are doubtful; see the notes after them.", "structure": {"cell": {"a": 5.458}, "sites": [["Mg", "1a", 0, 0, 0], ["Zn", "3c", 0, 0.5, 0.5], ["S", "4e", 0.2562, 0.2562, 0.2562]], "relaxed_in": "r²SCAN", "starting_structure": "a calculated one from the Materials Project"}, "values": {"formation_energy_with_its_atom_put_in_its_element_eV": 4.84, "element_as": "hcp Zn (space group P6_3/mmc)", "change_of_net_moment_muB": 0.0}, "ground_state": {"method": "r²SCAN", "program": "dft", "energy_above_hull_meV_per_atom": 19, "magnetic_order": "none"}, "notes_on_the_results": {"notes": ["With no atom moved, it would take 5.10 eV in a run without spin, and perhaps far less with spin.", "Relaxing moves the nearest atoms: 4 S by between 0.53 Å inwards and 0.01 Å outwards. The only distance that shortens by 0.4 Å or more, to under 3.6 Å, is S–S, from 3.86 to 2.12 Å.", "The crystal's gap in r²SCAN is 2.94 eV, and the vacancy leaves 2.0 empty states in it, about 2.6 eV above the valence band. Its filled levels lie up to about 0.3 eV above the valence band.", "A learned potential (PET-OMat) gave DFT its first guess, and found no other low minimum by pushing the atoms around this vacancy. Two further starting structures for DFT had a new bond between two of the vacancy's anions. One of those gave the lowest form. Also relaxed: the same site from its first guess, 0.06 eV higher (its largest move is Mg's 0.07 Å); the same site from a starting structure with bonded anions, 0.37 eV higher (its largest move is S's 0.82 Å, its shortest new contact is S–S at 2.15 Å and its highest filled level lies about 0.3 eV above the valence band)."]}, "run_times": {"this_property": ["The learned potential PET-OMat, relaxations of a supercell with a vacancy (63 atoms, 1 defect position): 30 s on 16 vCPUs (AMD EPYC).", "r²SCAN relaxation in a fixed cell, 5 runs (4 k-points): from 21 s (63 atoms, 7 steps) to 46 s (63 atoms, spin-polarised, 3 steps) on 16 vCPUs (Intel Xeon), summing to 2.8 min.", "r²SCAN single point, 4 runs (63 atoms, 4 k-points): from 25 s to 67 s (spin-polarised) on 4 vCPUs (Intel Xeon), summing to 3.6 min.", "r²SCAN single point, 8 runs (63 atoms): from 17 s (4 k-points, spin-polarised) to 69 s (3×3×3 k-mesh) on 16 vCPUs (Intel Xeon), summing to 4.6 min.", "r²SCAN single point, 2 runs (8 atoms): 5 s (32 k-points) and 5 s (6×6×6 k-mesh) on 4 vCPUs (Intel Xeon 6975P-C).", "Together these used 2.4 vCPU-hours.", "Its runs, timed or not, include those on the perfect crystal, but not any shared ones behind its element's energy."]}}